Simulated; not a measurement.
{"formula": "C15H26O3S", "space_group": "P1", "property": "orbital make-up of the electronic states", "method": {"name": "r²SCAN+rVV10, with Löwdin's projections of the states", "program": "our DFT code", "known_error": "In our tests on 61 crystals, our DFT code and VASP agreed within 0.05 eV on a centre and 1 point on a share nine times in ten, but another choice of orbitals often changes a share by 10 to 60% of itself, and typically moves a centre by 0.1 eV, or by 0.3 for an early metal's d and 0.7 for a metal's p."}, "notes": ["Our DFT code projects the states on free atoms' orbitals, made orthogonal by Löwdin's method, and our own script averages over energy, so counts and shares are approximate.", "A shell's centre is the mean energy of the middle 80% of its filled states, over all its element's atoms, and its marks are the means around their 10% and 90% points. Its count includes its share of the bonds, so a formally empty shell has one too.", "What a shell has below the lowest energy that is counted, as in the 2s bands of N, O and F, is left out, so its count can be short.", "Energies are from the valence-band top, and states are counted down to −12 eV. A shell may have gaps between its marks, so its centre is a mean and needn't be a level. Weight in a distant band can pull a mark far out, and the centre too.", "The shares of the highest filled and the lowest empty state are means over any states that are degenerate with them. Those within 0.3 eV can differ, since a flatter band nearby can outweigh that state.", "The rest of the states lies in shells that aren't named, such as most elements' outer s, or in no orbital, as between the atoms.", "The remaining notes are on the crystal's structure and ground state.", "In a crystal of molecules, the gap in r²SCAN+rVV10 was typically 35 to 45% narrower than by G₀W₀ in our tests."], "caution": "The crystal's structure or ground state is in some doubt; see the notes after the results.", "values": {"filled_shells": {"C 2p": {"electrons_per_atom": 3.0, "centre_eV": -4.52, "lower_mark_eV": -8.7, "upper_mark_eV": -1.8}, "H 1s": {"electrons_per_atom": 0.7, "centre_eV": -4.95, "lower_mark_eV": -9.8, "upper_mark_eV": -2.0}, "O 2p": {"electrons_per_atom": 4.8, "centre_eV": -3.32, "lower_mark_eV": -7.9, "upper_mark_eV": -0.6}, "S 3p": {"electrons_per_atom": 2.9, "centre_eV": -4.24, "lower_mark_eV": -8.3, "upper_mark_eV": -0.2}}, "shares_within_0.3_eV_of_the_valence_band_top_percent": {"O 2p": 42, "C 2p": 25, "S 3p": 23, "H 1s": 4, "the rest": 6}, "shares_within_0.3_eV_of_the_conduction_band_bottom_percent": {"S 3p": 33, "C 2p": 25, "H 1s": 8, "O 2p": 8, "the rest": 27}, "shares_of_the_highest_filled_state_percent": {"O 2p": 43, "C 2p": 26, "S 3p": 22, "H 1s": 3, "the rest": 6}, "shares_of_the_lowest_empty_state_percent": {"S 3p": 32, "C 2p": 18, "H 1s": 12, "O 2p": 9, "the rest": 29}}, "structure": {"cell": {"a": 5.3, "b": 6.236, "c": 11.814, "alpha": 85.74, "beta": 91.07, "gamma": 66.35}, "sites": [["C", "1a", 0, 0, 0], ["C", "1a", -0.0325, 0.2079, 0.0698], ["C", "1a", -0.0108, 0.2473, 0.6821], ["C", "1a", 0.0968, 0.8268, 0.7481], ["C", "1a", 0.0963, 0.0593, 0.7826], ["C", "1a", 0.1578, 0.9378, 0.5445], ["C", "1a", 0.1572, 0.1696, 0.578], ["C", "1a", 0.265, 0.7485, 0.6439], ["C", "1a", 0.4561, 0.626, 0.2664], ["C", "1a", 0.5158, 0.2109, 0.3243], ["C", "1a", 0.4803, 0.4468, 0.3658], ["C", "1a", 0.7217, 0.301, 0.1446], ["C", "1a", 0.6988, 0.5324, 0.1904], ["C", "1a", 0.7537, 0.1207, 0.2451], ["C", "1a", 0.9145, 0.1401, 0.8825], ["H", "1a", -0.0509, 0.0829, 0.2923], ["H", "1a", -0.0535, 0.9639, 0.5185], ["H", "1a", -0.0054, 0.4109, 0.7075], ["H", "1a", 0.2131, 0.8707, 0.0047], ["H", "1a", 0.1559, 0.1916, 0.1154], ["H", "1a", 0.1794, 0.692, 0.8195], ["H", "1a", 0.0745, 0.3064, 0.5073], ["H", "1a", 0.2605, 0.5835, 0.6204], ["H", "1a", 0.2649, 0.6669, 0.2156], ["H", "1a", 0.2824, 0.8813, 0.471], ["H", "1a", 0.3247, 0.2297, 0.2791], ["H", "1a", 0.3696, 0.148, 0.5972], ["H", "1a", 0.4552, 0.4481, 0.0173], ["H", "1a", 0.4732, 0.8803, 0.8522], ["H", "1a", 0.2987, 0.5128, 0.4166], ["H", "1a", 0.4811, 0.7121, 0.6653], ["H", "1a", 0.4435, 0.7909, 0.2973], ["H", "1a", 0.5507, 0.0803, 0.3966], ["H", "1a", 0.677, 0.6622, 0.1194], ["H", "1a", 0.6972, 0.1855, 0.859], ["H", "1a", 0.7675, 0.9565, 0.2131], ["H", "1a", 0.6582, 0.4223, 0.4224], ["H", "1a", 0.8651, 0.912, 0.0241], ["H", "1a", 0.7728, 0.2818, 0.6621], ["H", "1a", 0.8821, 0.8527, 0.73], ["H", "1a", 0.8919, 0.4997, 0.2385], ["O", "1a", 0.3693, 0.0358, 0.8126], ["O", "1a", 0.4741, 0.3341, 0.0815], ["O", "1a", 0.6357, 0.5989, 0.9252], ["S", "1a", 0.9264, 0.4056, 0.9372]], "relaxed_in": "r²SCAN+rVV10", "starting_structure": "a measured one from the Crystallography Open Database"}, "ground_state": {"method": "r²SCAN+rVV10", "program": "our DFT code", "energy_above_hull_meV_per_atom": 114, "magnetic_order": "none"}, "notes_on_the_results": {"notes": ["The remaining notes are on the crystal's structure and ground state.", "The crystal's relaxation moved far from the starting structure.", "Its volume ends 8% smaller than in the measured structure from which it began. The calculation leaves out thermal and zero-point expansion."]}, "run_times": {"this_property": ["Our DFT code, r²SCAN+rVV10 single point with density of states (45 atoms, 75 k-points, 600-point k-mesh for the density of states): 1.8 min on 16 vCPUs (AMD EPYC)."]}}